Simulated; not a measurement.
{"material": "amorphous Sb₂₈Ge₂₄Se₂₅Te₂₃", "nominal_atomic_percent": {"Ge": 24.0, "Sb": 28.0, "Se": 25.0, "Te": 23.0}, "how_its_cells_were_made": "A learned potential (a NEP) cooled 6 melts of about 100 atoms (starting temperature 1200 K) at 0.7 K/ps, under 0.3 GPa, and another, PET-MAD, annealed them. VASP, in r²SCAN+rVV10 without spin, then relaxed each glass's atoms and volume at 0 K. The melts were cooled under a load, which was chosen to bring six trial glasses near their measured densities. So fast a quench leaves more disorder than a real glass has, and the composition may really crystallise or unmix.", "cell": "Number 6 of 6. One cell's values scatter about the glass's.", "atoms_in_the_cell": {"Ge": 24, "Sb": 28, "Se": 25, "Te": 23}, "structure": {"method": "A learned potential's quench, last relaxed in r²SCAN+rVV10 by our DFT code.", "cubic_cell_side_angstrom": 14.588, "positions_angstrom": {"Ge": [[11.79, 8.27, 3.68], [8.92, 4.27, 6.89], [1.75, 9.15, 11.44], [14.03, 11.15, 3.29], [5.4, 13.43, 5.55], [11.51, 8.57, 10.41], [11.7, 11.41, 4.52], [2.2, 4.11, 4.88], [13.08, 8.47, 5.95], [6.92, 10.11, 13.48], [10.81, 5.96, 3.58], [8.98, 4.89, 13.14], [8.16, 2.9, 11.81], [8.02, 11.08, 7.5], [1.15, 1.62, 9.24], [4.9, 13.77, 2.28], [13.38, 5.02, 8.4], [12.75, 4.87, 12.11], [1.76, 3.18, 12.41], [3.6, 6.75, 6.39], [5.08, 8.6, 2.03], [1.18, 4.1, 8.75], [11.34, 0.06, 2.96], [1.06, 8.16, 3.24]], "Sb": [[6.91, 14.38, 8.95], [7.75, 8.39, 5.12], [12.92, 4.5, 5.77], [8.28, 2.32, 3.01], [11.67, 11.98, 0.4], [11.13, 2.69, 3.3], [13.8, 1.13, 0.13], [8.43, 7.24, 12.03], [2.45, 14.46, 7.72], [8.15, 6.38, 3.04], [10.02, 11.75, 10.58], [9.02, 13.89, 12.23], [7.36, 1.55, 13.98], [3.09, 3.13, 0.19], [5.82, 6.31, 11.33], [1.26, 10.39, 8.97], [3.21, 6.02, 14.54], [12.83, 13.41, 8.1], [11.22, 4.27, 9.96], [5.46, 1.48, 6.03], [0.4, 13.09, 11.72], [6.32, 13.13, 11.54], [14.43, 6.98, 12.14], [3.75, 11.49, 14.03], [11.36, 5.2, 14.39], [5.68, 8.23, 9.13], [1.84, 0.69, 3.29], [8.22, 0.68, 5.39]], "Se": [[3.09, 9.64, 1.18], [13.98, 2.77, 12.2], [9.87, 13.59, 1.37], [3.13, 7.89, 8.58], [7.82, 10.5, 9.99], [13.56, 14.08, 2.26], [2.48, 1.25, 11.19], [9.14, 13.25, 8.16], [9.25, 1.24, 10.38], [7.57, 4.29, 4.62], [3.6, 12.68, 4.19], [6.18, 11.94, 0.34], [11.02, 13.63, 5.09], [9.91, 6.63, 9.86], [5.69, 9.66, 4.07], [13.45, 0.94, 9.52], [6.89, 8.21, 0.51], [3.17, 4.34, 7.26], [13.44, 8.98, 2.03], [5.29, 0.67, 12.71], [5.64, 12.22, 7.63], [0.51, 9.82, 5.11], [12.09, 8.08, 12.77], [7.35, 13.07, 4.22], [13.61, 11.61, 10.0]], "Te": [[0.28, 2.36, 5.71], [0.44, 13.09, 6.44], [4.57, 1.88, 3.35], [9.74, 10.63, 13.38], [6.93, 4.33, 0.13], [6.42, 6.46, 6.98], [2.51, 14.07, 0.77], [0.73, 6.37, 5.39], [4.15, 6.22, 2.6], [2.89, 12.49, 9.83], [0.59, 10.78, 13.31], [13.71, 7.56, 9.06], [11.5, 10.47, 6.96], [12.36, 13.8, 12.88], [6.5, 3.85, 10.07], [0.42, 6.25, 0.34], [0.86, 3.11, 1.95], [9.9, 10.07, 3.14], [4.43, 9.47, 11.95], [10.93, 2.45, 6.35], [2.32, 5.22, 10.89], [10.44, 6.44, 6.27], [11.15, 2.35, 0.22]]}}, "density": {"method": "The volume that VASP's r²SCAN+rVV10 gave after the learned potential's quench.", "known_error": "It was about 4% under the measured density in 32 chalcogenide glasses and films.", "g_per_cm3": 5.38}, "thermal_conductivity": {"method": "Calculated by the harmonic theory of Allen and Feldman, in r²SCAN+rVV10 without spin, by our plane-wave PAW DFT code. That relaxed the cell's atoms again at its volume, to 0.003 eV/Å, and found its force constants by perturbation theory, at 300 eV and Γ. They were interpolated to 4×4×4 wavevectors. The long-ranged forces of the Born charges are left out in this cell, where the filled and empty levels at that k-point, which may be a defect's, lie within 0.5 eV, and the levels there are smeared by 0.05 eV. A mode's diffusivity sums its couplings to the others by the heat flux, and we gave that sum's delta function a Gaussian's standard deviation of 0.34 meV, which is four spacings of the lower half of the modes. The modes have Bose–Einstein statistics, and the structure is frozen at every temperature. Anharmonicity, the long free paths of sound waves, any electrons' heat and a film's interfaces are left out.", "known_error": "It usually reads low, and it failed its check on changes. For about 35 chalcogenide glasses and films at room temperature, it gave a median of about 0.75 of the measured value, and 0.6 to 1.15 for eight in ten. Most bulk selenides read about 0.7, as did Ge₂Sb₂Te₅, the best-measured film, while one laboratory's films and two Te-rich glasses mostly read high. It followed the changes among bulk Ge–Ga–Se glasses, but among like tellurides it did worse than assuming none. Other temperatures are unchecked, and many such glasses soften or crystallise below 600 K.", "cautions": ["Some of these results are doubtful; see the notes after them."], "at_300_k_w_per_m_k": 0.144, "along_x_y_and_z_at_300_k_w_per_m_k": [0.15, 0.155, 0.128], "by_temperature_w_per_m_k": {"100 K": 0.134, "150 K": 0.14, "200 K": 0.142, "250 K": 0.144, "300 K": 0.144, "400 K": 0.145, "500 K": 0.145, "600 K": 0.145}, "notes_on_the_results": {"cautions": ["In this cell, some interpolated modes away from Γ are imaginary, and are left out.", "In this cell, halving or doubling the Gaussian changes the value at 300 K by 13%.", "In this cell, halving or doubling the Gaussian changes the value at 100 K by 15%."]}}, "run_times": ["r²SCAN+rVV10 relaxation, perturbation theory and Allen–Feldman sums in our DFT code (100 atoms): 1,196 s on 16 vCPUs (AMD EPYC)."]}